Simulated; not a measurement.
{"formula": "ZnPtIrO6", "space_group": "P-31c", "property": "lattice thermal conductivity", "of": {"temperature_K": 300}, "method": {"name": "the phonons' Boltzmann equation with three-phonon, four-phonon and isotope scattering but none by spins, and wave-like tunnelling between branches, on forces from r²SCAN", "program": "The DFT code, phono3py 4.13 and FourPhonon 1.3, with our own scripts for the force constants", "known_error": "In our test of r²SCAN near 300 K on 44 crystals that are bonded in three dimensions, it lay typically 13% above single crystals' measured values and 50% above polycrystals', and one in ten was off by a factor of 2. None of those was a metal or a magnet, or held hydrogen."}, "notes": ["The crystal is taken as perfectly ordered, and any mixing of its elements on one kind of site, as in a solid solution, would usually lower the conductivity, and greatly if their masses differ widely.", "The conductivity is a mean over directions, for the perfect lattice as it is at 0 K, whether or not that survives to this temperature.", "The strongest bonds set the cubic forces' share, which says little of a loosely held atom.", "The carriers' medians are weighted by the heat that each mode carries, and that of the free path needn't be the product of the other two. These medians follow whichever modes still carry the heat, so more scattering can raise them.", "The carriers' speed along a direction is only its part that way, and the figures that name no direction are of the mean.", "Branches are counted from the lowest at each wavevector.", "The phonons' mesh has 405 wavevectors, and a listed mode's share of the heat is that of all its equivalent wavevectors together. The modes nearest Γ also stand for the longer waves that the mesh misses, so their shares, and those of the lowest frequencies, depend on the mesh.", "Tunnelling between branches is in the conductivity, and is left out of the shares of the heat and of the medians.", "The heat capacity and the diffusivity too are the vibrations' alone.", "Wavevectors q are in the reciprocal axes of the conventional cell.", "The values leave out spin–orbit coupling.", "The remaining notes are on the crystal's structure and ground state.", "The ground state's band edges weren't searched for again with spin–orbit coupling, so its gap with that may be too wide. The ground state's two gaps alone don't show whether spin–orbit coupling has inverted the bands.", "With spin–orbit coupling a gap in r²SCAN is usually too narrow, unless the bands are inverted, so it needn't be nearer the real one than the gap without.", "The magnetic orders were compared without spin–orbit coupling, which is strong on Ir, and can change which is lowest.", "r²SCAN can choose the wrong magnetic order, or give one to a crystal that really has none."], "caution": "Some of these results are doubtful; see the notes after them.", "values": {"conductivity_W_per_m_K": 6.4, "conductivity_by_axis_W_per_m_K": {"a": 7.7, "b": 7.7, "c": 3.7}, "isotopically_pure_conductivity_W_per_m_K": 6.4, "conductivity_in_100_nm_grains_W_per_m_K": 4.5, "conductivity_by_axis_within_one_100_nm_grain_W_per_m_K": {"a": 5.4, "b": 5.4, "c": 2.6}, "frequency_below_which_heat_is_carried_in_100_nm_grains_cm-1": {"50%": 80, "90%": 255}, "percent_of_heat_by_the_lowest_three_branches_in_100_nm_grains": 52, "lattice_thermal_diffusivity_mm2_per_s": 2.3, "isochoric_heat_capacity_MJ_per_m3_K": 2.8, "heat_carriers": {"median_free_path_nm": 27, "median_speed_km_per_s": 2.4, "median_lifetime_ps": 9.2, "percent_of_heat_capacity_that_carries_half_the_heat": 1.4}, "heat_carriers_along_the_best_direction": {"median_speed_km_per_s": 2.1, "median_lifetime_ps": 9.2, "percent_of_heat_capacity_that_carries_half_the_heat": 0.8}, "heat_carriers_along_the_worst_direction": {"median_speed_km_per_s": 1.6, "median_lifetime_ps": 9.7, "percent_of_heat_capacity_that_carries_half_the_heat": 0.62}, "frequency_below_which_heat_is_carried_cm-1": {"50%": 68, "90%": 176}, "percent_of_heat_by_frequency_cm-1": {"0 to 50": 34, "50 to 100": 46, "100 to 150": 8, "150 to 200": 4, "200 to 250": 1, "250 to 300": 1, "300 to 350": 2, "over 350": 4}, "percent_of_heat_by_branch": {"1": 15, "2": 29, "3": 19, "4": 8, "5": 10, "6": 4, "7 to 54": 16}, "modes_that_carry_the_most_heat": [{"branch": 2, "at": "q = (1/9, 0, 0)", "equivalent_wavevectors": 6, "frequency_cm-1": 26, "speed_km_per_s": 3.1, "lifetime_ps": 98, "percent_of_heat": 8.9}, {"branch": 3, "at": "q = (1/9, 0, 0)", "equivalent_wavevectors": 6, "frequency_cm-1": 46, "speed_km_per_s": 5.4, "lifetime_ps": 22, "percent_of_heat": 5.8}, {"branch": 1, "at": "q = (1/9, 0, 1/5)", "equivalent_wavevectors": 12, "frequency_cm-1": 27, "speed_km_per_s": 2.4, "lifetime_ps": 53, "percent_of_heat": 4.9}, {"branch": 3, "at": "q = (0, 0, 1/5)", "equivalent_wavevectors": 2, "frequency_cm-1": 31, "speed_km_per_s": 4.0, "lifetime_ps": 68, "percent_of_heat": 3.3}, {"branch": 3, "at": "q = (1/9, 0, 1/5)", "equivalent_wavevectors": 12, "frequency_cm-1": 55, "speed_km_per_s": 4.8, "lifetime_ps": 8.3, "percent_of_heat": 3.1}, {"branch": 2, "at": "q = (1/9, 1/9, 0)", "equivalent_wavevectors": 6, "frequency_cm-1": 42, "speed_km_per_s": 2.9, "lifetime_ps": 40, "percent_of_heat": 2.3}, {"branch": 2, "at": "q = (2/9, −1/9, 1/5)", "equivalent_wavevectors": 6, "frequency_cm-1": 49, "speed_km_per_s": 2.8, "lifetime_ps": 40, "percent_of_heat": 2.0}, {"branch": 5, "at": "q = (2/9, 0, 1/5)", "equivalent_wavevectors": 12, "frequency_cm-1": 92, "speed_km_per_s": 4.4, "lifetime_ps": 8.3, "percent_of_heat": 1.9}], "heat_capacity_weighted_anharmonic_linewidth_percent_of_frequency": 1.7, "cubic_forces_at_classical_thermal_displacements_percent_of_harmonic": 14, "four_phonon_percent_of_heat_carrying_phonons_scattering": 9, "tunnelling_percent_of_conductivity": 5}, "structure": {"cell": {"a": 5.116, "c": 8.757}, "sites": [["Zn", "2b", 0, 0, 0], ["Pt", "2c", "1/3", "2/3", 0.25], ["Ir", "2d", "2/3", "1/3", 0.25], ["O", "12i", 0.0088, 0.3548, 0.6299]], "relaxed_in": "r²SCAN", "starting_structure": "a calculated one from the Alexandria database"}, "ground_state": {"method": "r²SCAN", "program": "dft", "energy_above_hull_meV_per_atom": 95, "magnetic_order": "antiferromagnetic", "kind_of_order_is_decided_in_this_method": false}, "notes_on_the_results": {"notes": ["The force constants were fitted to the forces in 40 randomly displaced supercells, without the long-range forces of Born charges, which couldn't be calculated.", "The forces are those of the antiferromagnetic state that was calculated, at 0 K. Its spins then have less symmetry than the crystal, so the fit averages the force constants over their domains, and misses the harmonic forces by 2.8%. Heat that the spins carry is left out, and so is their scattering of phonons. That scattering would lower the lattice's part, above all where the spins are disordered. In our test at 300 K, MnF₂, MnO and MnTe, and NiO and Fe₂O₃ with a U, came out at 0.7 to 1.4 times their measured conductivities, but Cr₂O₃ at 3.4 times.", "The conductivity would be 11% higher without four-phonon scattering, and unchanged in the relaxation-time approximation.", "Our own correction for the longest sound waves, which phono3py's mesh samples poorly, gives 12% of the conductivity.", "The grains' walls are taken to scatter every phonon. The conductivity in grains includes 0.33 W/(m K) of tunnelling, which was calculated again with the walls' scattering added to the modes' widths. The values by axis within one grain include tunnelling.", "Tunnelling isn't calculated again for the mean values without four-phonon scattering and with one isotope of each element, but is held at 0.33 W/(m K).", "By the fitted force constants, the lowest optical mode at Γ is 65 cm⁻¹, moving the atoms mostly perpendicular to c, with 43% of its kinetic energy on Pt, 39% on Ir and 17% on O; and the lowest mode of the waves that double the cell, at A, is 42 cm⁻¹, moving the atoms mostly perpendicular to c, with 38% of its kinetic energy on Pt, 36% on Ir and 17% on O. A mode can be low because its atoms are heavy, so these shares needn't show which atom is held most loosely.", "A separate calculation of its harmonic spectrum, by frozen waves, found no imaginary mode at its own wavevectors.", "The remaining notes are on the crystal's structure and ground state.", "The magnetic order is undecided, since the states that were compared may fill their orbitals differently.", "In its magnetic order, a distortion strains the crystal by up to 0.3%, which is averaged out in the structure that is given.", "Without a U, the gap in r²SCAN of a compound with moments on an open d shell can be several times too narrow."]}, "run_times": {"this_property": ["Drawing of randomly displaced supercells: 3 s on 4 vCPUs (AMD EPYC).", "r²SCAN single point, 44 runs (spin-polarised): from 91 s (108 atoms, 18 k-points) to 9.1 min (180 atoms, 32 k-points) on 16 vCPUs, summing to 2.4 h.", "PBEsol+U single point, 4 runs (36 atoms, 24 k-points, spin-polarised): 20 to 38 s each on 4 vCPUs (AMD EPYC), summing to 1.9 min.", "PBEsol+U single point, 2 runs (36 atoms, spin-polarised): 35 s (128 k-points) and 42 s (224 k-points) on 16 vCPUs.", "PBEsol+U search for the lowest filling of the orbitals (36 atoms, 12 k-points, spin-polarised, light settings): 15 s on 4 vCPUs (AMD EPYC).", "PBEsol+U relaxation (36 atoms, 54 k-points, spin-polarised, 6 steps): 21 s on 16 vCPUs (AMD EPYC).", "PBEsol+U single point with band energies, 3 runs (36 atoms, 224 k-points, spin-polarised): from 37 s (bands at 11 k-points) to 63 s (bands at 167 k-points) on 16 vCPUs (AMD EPYC), summing to 2.6 min.", "phono3py and FourPhonon, phonon Boltzmann transport with three-phonon scattering and randomly sampled four-phonon processes, after a fit of force constants to given forces (18 atoms, 405 three-phonon q-points): 3.5 min on 16 vCPUs (AMD EPYC).", "Together these used 41 vCPU-hours."]}}